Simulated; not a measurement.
{"formula": "SrMgAg2Zn2", "space_group": "P-3m1", "property": "Bader charges", "method": {"name": "r²SCAN, with Bader's analysis of the density", "program": "our DFT code", "known_error": "In our tests on over 100 crystals, our DFT code's and VASP's mean charges of an element differed by 0.01 e in the median, and by about 0.3 e at most, in perchlorates, where our DFT code's match a calculation with all the electrons."}, "notes": ["A Bader charge is not an oxidation state: in a salt it's usually smaller, and in an alloy it also counts how the atoms share the space.", "Our own script averages the atoms' charges, and gives any maximum of the density on a bond between two like atoms of a non-metal or metalloid to those atoms.", "Electrons between the atoms, as in an electride, count as an atom's unless the density has a maximum there."], "structure": {"cell": {"a": 4.528, "c": 7.33}, "sites": [["Sr", "1a", 0, 0, 0], ["Mg", "1b", 0, 0, 0.5], ["Ag", "2d", "1/3", "2/3", 0.3142], ["Zn", "2d", "1/3", "2/3", 0.6931]], "relaxed_in": "r²SCAN", "starting_structure": "a calculated one from the Alexandria database"}, "values": {"mean_charges_e": {"Sr": 1.4, "Mg": 1.54, "Ag": -1.07, "Zn": -0.4}, "mean_basin_volumes_Å3": {"Sr": 21.2, "Mg": 6.7, "Ag": 28.7, "Zn": 22.4}}, "ground_state": {"method": "r²SCAN", "program": "our DFT code", "energy_above_hull_meV_per_atom": 24, "magnetic_order": "none"}, "run_times": {"this_property": ["Our DFT code, r²SCAN single point with Bader charges (6 atoms, 847 k-points): 16 s on 4 vCPUs (AMD EPYC)."]}}